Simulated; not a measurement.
{"formula": "C3H4N4O", "space_group": "P2_1/c", "property": "refractive index and optical absorption", "method": {"name": "r²SCAN+rVV10 by independent particles, moved to HSE06's gap, without excitons, local fields, phonons or spin–orbit coupling", "program": "dft", "known_error": "In our tests on three crystals of molecules or rare-gas atoms the refractive index was 6 to 9% too high, partly because their relaxed cells are denser than the measured ones."}, "notes": ["Local fields, which are strong in a molecule or a molecular ion, would lower the index most along its bonds, and can halve the birefringence, though they hardly changed a carbonate's.", "The onsets rest on HSE06's gap, which is too narrow in such crystals, and leave out excitons, which lower a real edge and so take back much of that error, or reverse it. In our two tests, that gap lay 0.3 and 0.4 eV above the measured edge of absorption.", "Coordinates of k are in the reciprocal axes of the conventional cell.", "The remaining notes are on the crystal's structure and ground state.", "In a crystal of molecules, the gap in r²SCAN+rVV10 was typically 35 to 45% narrower than by G₀W₀ in our tests."], "values": {"refractive_index_at_long_wavelengths": 1.75, "electronic_permittivity": 3.08, "refractive_index_at_589_nm": 1.79, "refractive_index_at_589_nm_by_polarisation": {"at 27° from a": 1.49, "at 50° from c": 1.89, "along b": 1.94}, "birefringence_at_long_wavelengths": 0.413, "birefringence_at_589_nm": 0.449, "abbe_number": 33, "onset_of_direct_absorption_at_1_per_μm_eV": 5.34, "onset_above_band_gap_eV": 0.1, "onset_of_direct_absorption_at_10_per_μm_eV": 5.46, "direct_absorption_at_589_nm_per_μm": 0, "efficiency_of_an_ideal_solar_cell_0.5_μm_thick_by_direct_absorption_percent": 0.0}, "structure": {"cell": {"a": 3.484, "b": 17.248, "c": 7.472, "beta": 112.02}, "sites": [["C", "4e", 0.1119, 0.0813, 0.3106], ["C", "4e", 0.1715, 0.6292, 0.348], ["C", "4e", 0.3746, 0.1623, 0.8872], ["H", "4e", 0.181, 0.0157, 0.8328], ["H", "4e", 0.135, 0.1641, 0.7451], ["H", "4e", 0.2444, 0.5328, 0.8825], ["H", "4e", 0.4641, 0.2166, 0.4561], ["O", "4e", 0.3882, 0.1118, 0.4526], ["N", "4e", 0.0502, 0.0055, 0.2869], ["N", "4e", 0.1677, 0.706, 0.3401], ["N", "4e", 0.4506, 0.5996, 0.5141], ["N", "4e", 0.46, 0.7259, 0.51]], "relaxed_in": "r²SCAN+rVV10", "starting_structure": "a measured one from the Crystallography Open Database"}, "ground_state": {"method": "r²SCAN+rVV10", "program": "dft", "energy_above_hull_meV_per_atom": 134, "magnetic_order": "none"}, "notes_on_the_results": {"notes": ["Every transition is moved up by 0.97 eV, which makes the least direct gap 5.34 eV, as in HSE06. The band gap in HSE06 is 5.24 eV, and without phonons nothing is absorbed between the two.", "The transition across r²SCAN+rVV10's least direct gap, at the zone-boundary point k = (0.5, 0, 0), is allowed: its Kane energy 2|p|²/m is 1.80 eV, as a mean over polarisations.", "Some polarisation reaches 1 per μm at 5.34 eV, and at 5.60 eV all of them do, a spread of 0.26 eV. The first polarisation lies along b and the last perpendicular to the bc plane, 90° apart.", "Up to 12 eV, the mean ε₂, smoothed by 0.1 eV, has peaks of 4.2 at 5.9 eV, 2.9 at 7.3 eV, 1.6 at 8.4 eV and 1.9 at 9.6 eV.", "The remaining notes are on the crystal's structure and ground state.", "Its volume ends 9% smaller than in the measured structure from which it began. The calculation leaves out thermal and zero-point expansion."]}, "run_times": {"this_property": ["HSE06 single point with band energies (48 atoms, 18 k-points, bands at 9 k-points): 17 s on 16 vCPUs (AMD EPYC).", "r²SCAN+rVV10 single point with independent-particle optics (48 atoms, 36 k-points, 18-point k-mesh for the optics, 192 bands, k·p interpolation between the k-points): 25 s on 16 vCPUs (Intel Xeon).", "r²SCAN+rVV10 single point with independent-particle optics (48 atoms, 36 k-points, 1 k-point for the optics, 70 empty bands): 25 s on 16 vCPUs (Intel Xeon).", "Together these used 18 vCPU-minutes."]}}